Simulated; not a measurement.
{"formula": "Sc2Ge2O7", "space_group": "C2/m", "property": "refractive index and optical absorption", "method": {"name": "r²SCAN by independent particles, moved to HSE06's gap, without excitons, local fields, phonons or spin–orbit coupling", "program": "dft", "known_error": "In our tests on 54 crystals with direct gaps over 1.2 eV, it missed the refractive index measured below the gap by 3% on average, while Abbe numbers were about a quarter too high, and absorption near the edge was often only half the measured."}, "notes": ["The onsets share the error of HSE06's gap. In our tests on 19 crystals other than halides to which it gave over 6 eV, HSE06 missed the measured gap, mostly an edge of absorption, by 0.65 eV on average, and was usually too narrow.", "Coordinates of k are in the reciprocal axes of the conventional cell.", "The remaining notes are on the crystal's structure and ground state.", "The gap in r²SCAN is typically 20 to 30% too narrow, by our tests."], "structure": {"cell": {"a": 6.567, "b": 8.7, "c": 4.921, "beta": 102.69}, "sites": [["Sc", "4g", 0, 0.3094, 0], ["Ge", "4i", 0.2368, 0, 0.4037], ["O", "2c", 0, 0, 0.5], ["O", "4i", 0.4128, 0, 0.7295], ["O", "8j", 0.2382, 0.1669, 0.2045]], "relaxed_in": "r²SCAN", "starting_structure": "a calculated one from the Open Quantum Materials Database"}, "values": {"refractive_index_at_long_wavelengths": 1.82, "electronic_permittivity": 3.32, "refractive_index_at_589_nm": 1.85, "refractive_index_at_589_nm_by_polarisation": {"along c": 1.82, "along b": 1.85, "perpendicular to the bc plane": 1.87}, "birefringence_at_long_wavelengths": 0.042, "birefringence_at_589_nm": 0.045, "abbe_number": 47, "onset_of_direct_absorption_at_1_per_μm_eV": 6.38, "onset_above_band_gap_eV": 0.04, "onset_of_direct_absorption_at_10_per_μm_eV": 6.76, "direct_absorption_at_589_nm_per_μm": 0, "efficiency_of_an_ideal_solar_cell_0.5_μm_thick_by_direct_absorption_percent": 0.0}, "measured": ["Measured: refractive index 1.847."], "ground_state": {"method": "r²SCAN", "program": "dft", "energy_above_hull_meV_per_atom": 10, "magnetic_order": "none"}, "notes_on_the_results": {"notes": ["Every transition is moved up by 1.20 eV, which makes the least direct gap 6.36 eV, as in HSE06. The band gap in HSE06 is 6.33 eV, and without phonons nothing is absorbed between the two.", "The transition across r²SCAN's least direct gap, at the zone-boundary point k = (0, 1, 0), is weak: its Kane energy 2|p|²/m is 0.31 eV, as a mean over polarisations. The first transition at that point whose mean Kane energy is 1 eV or more lies 1.50 eV higher.", "Some polarisation reaches 1 per μm at 6.36 eV, and at 6.58 eV all of them do, a spread of 0.22 eV.", "Up to 13 eV, the mean ε₂, smoothed, has a peak of 4.5 at 8.1 eV.", "The remaining notes are on the crystal's structure and ground state.", "The crystal lies 10 meV per atom above another structure of this formula, one from the Materials Project in space group Fd-3m."]}, "run_times": {"this_property": ["HSE06 single point with band energies (11 atoms, 48 k-points, bands at 2 k-points): 42 s on 16 vCPUs (Intel Xeon).", "r²SCAN single point with independent-particle optics, 2 runs (11 atoms, 147 k-points): 11 s (1 k-point for the optics, 31 empty bands) and 6.6 min (42 empty bands) on 4 vCPUs (AMD EPYC).", "Together these used 38 vCPU-minutes."]}}